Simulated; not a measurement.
{"material": "amorphous SiO₂/largely crystalline HfO₂ with an oxide layer of 50% Be and 50% V, at 10.9×10¹⁴ cations/cm²", "family": "thinner and thicker dipole layers between amorphous silica and largely crystalline hafnia", "design": {"dopant": "V", "codopant": "Be", "share": 50, "cations": 12}, "added_cations_1e14_per_cm2": {"Be": 5.44, "V": 5.44}, "method": "Learned potentials made this structure. NEP89 quenched the two films, and PET-MAD relaxed them, and then, with every mass set to 25 u, melted the middle of the stack at 5000 K, held it at 3200 K for 4.5 ps, cooled it to 1400 K in 9 ps and then to 100 K, and relaxed it. r²SCAN at 500 eV (PAW, Γ point, dipole correction) then relaxed it for up to 12 steps, towards 0.12 eV/Å. Atoms tagged 0 stayed where the potentials put them, and those tagged 2 moved as one body. The undoped stacks' and crystalline oxides' values were calculated beforehand in the DFT code, with the same PAW files. A threshold shift is the vacuum step of a blank, which is the same stack with a layer of HfO₂, less this stack's. The blank's layer has as many cations as this one. What HSE06 adds to the blank is taken from a blank with eight. No cell was tested for whether bonds still join the silica to the hafnia.", "check_against_measurements": "At this dose the method failed its check. With La, Al and Y, mean shifts from the blank were 0.37 V off, where predicting no shift gives 0.29, though the three came out in the measured order. From the stack with no layer, which wasn't the check's zero, they were 0.20 V off. The measured values were interpolated or scaled from other doses, and the other elements and quantities are unchecked at this one. No measured shift was compared for Be. No measured shift was compared for V.", "limits": "There is no silicon channel, gate metal or fixed charge, and the layer was put at the interface by hand. The potentials have no explicit long-range electrostatics. PET-MAD's energies favour large dipoles more than r²SCAN's do, so it probably exaggerates differences between layers. The slab's free faces can set its gap. The melt's height is fixed by an assumed volume for each oxide, which the added thickness mostly repeats.", "note": "This is one small glass. Its step scatters from glass to glass by 0.6 to 1.2 V, depending on the layer, so only the mean of many is a prediction. A state's shares are as the DFT code divides it among the atoms, and another division would give other shares.", "zero_of_the_shifts": "The blank only adds HfO₂ to HfO₂, which should shift nothing, yet its vacuum step lies 0.41 ± 0.05 V from that of the stack with no layer, for an unknown cause. So the zero of these shifts is unsure by about that much, and those from the blank were mostly more negative than the measured ones. This layer's mean shift is negative from the blank and positive from the stack with no layer, so the calculation doesn't show which way it moves a threshold.", "threshold_shift_of_all_cells_V": {"mean": -0.042, "standard_error": 0.078, "cells": 124, "mean_from_the_stack_with_no_layer": 0.357}, "r2SCAN": {"vacuum_step_hafnia_less_silica_eV": 0.076, "slab_gap_eV": 1.567, "highest_filled_state_shares": {"O": 0.96, "Si": 0.0, "Hf": 0.04, "Be": 0.0, "V": 0.0}, "lowest_empty_state_shares": {"O": 0.25, "Si": 0.0, "Hf": 0.02, "Be": 0.0, "V": 0.73}, "threshold_shift_V": -1.422, "largest_force_left_eV_per_angstrom": 0.056, "dopants": {"Be": {"effective_coordination_number": 3.52, "oxygen_bond_angstrom": 1.618, "share_of_its_oxygens_on_Si": 0.61, "share_of_its_oxygens_on_Hf": 0.33}, "V": {"effective_coordination_number": 3.83, "oxygen_bond_angstrom": 1.719, "share_of_its_oxygens_on_Si": 0.22, "share_of_its_oxygens_on_Hf": 0.57}}, "Si_O_Si_bridges": 39, "oxygens_on_one_Si": 18, "O_O_bonds": 0}, "HSE06_on_that_structure": {"vacuum_step_hafnia_less_silica_eV": 0.032, "slab_gap_eV": 2.684}, "structure_from_the_learned_potentials": {"cell_angstrom": [10.5, 10.5, 30.0], "elements": "O Si Si Si O O O Si O O O O O O O Si O O Si Si O O Si O O Si O O Si O Si O Si O Si O O O Si O O O O O Si Si O O O Si O O O O Si O O Si O O O O O Si O Si O Si Si Si O O O O Hf O O O Hf Hf O Hf O Hf Hf O O Hf O O O O Hf O O O O Hf Hf O O O Hf O O Hf O O O O Hf O Hf Hf O O Hf Hf Hf O O O O O O O O O Hf O O Hf Hf Hf Hf O O O O Hf O O O O O O Be O O V Be O O O Be Be V O O O Be V O O O O O O V V V O O O O Be O", "tags": "000101011001010100111011011100010111100000010000100101010111101011000101121212111112222212121112122222221121222112121211212212111121221211222111111111111111111111111111111111111", "positions_angstrom": [[7.743, 0.365, 5.624], [9.655, 6.299, 8.243], [7.18, 1.645, 6.499], [8.603, 5.609, 11.091], [1.966, 5.513, 5.826], [2.774, 3.958, 9.779], [10.245, 7.582, 7.458], [2.516, 9.252, 10.342], [3.264, 3.14, 12.446], [6.762, 8.245, 5.43], [7.498, 1.3, 8.077], [3.918, 9.838, 10.889], [8.402, 5.485, 7.592], [7.776, 2.101, 11.499], [0.429, 5.288, 8.164], [4.365, 0.061, 12.268], [3.124, 0.401, 6.851], [3.268, 7.054, 7.588], [0.771, 3.871, 17.863], [2.92, 4.512, 13.194], [9.513, 4.262, 11.636], [9.973, 4.476, 5.873], [3.871, 6.728, 11.232], [5.108, 7.176, 12.174], [5.882, 6.712, 7.417], [8.651, 6.277, 14.116], [8.554, 6.465, 12.473], [7.223, 10.173, 10.16], [1.796, 0.036, 7.72], [5.55, 1.588, 6.3], [4.544, 6.226, 8.175], [2.693, 7.684, 10.702], [3.195, 3.532, 8.267], [9.315, 6.422, 9.851], [3.506, 2.986, 10.869], [3.582, 7.888, 17.096], [7.703, 10.217, 12.684], [1.057, 1.199, 8.615], [6.973, 10.341, 8.626], [4.412, 6.795, 5.29], [4.245, 4.676, 7.793], [9.366, 8.758, 5.438], [4.045, 2.17, 8.376], [3.034, 5.614, 12.01], [7.913, 9.271, 6.019], [8.308, 4.665, 6.195], [7.144, 5.593, 5.391], [2.264, 9.379, 8.766], [4.097, 4.815, 14.268], [2.872, 6.86, 6.011], [5.365, 10.351, 8.268], [4.714, 6.125, 9.864], [7.734, 9.245, 7.668], [1.22, 10.089, 10.892], [6.051, 6.814, 5.805], [10.391, 1.879, 10.899], [7.751, 3.126, 6.169], [9.278, 2.598, 11.831], [0.6, 3.643, 16.24], [4.948, 9.477, 13.285], [1.589, 1.503, 15.051], [1.903, 3.441, 7.255], [7.181, 5.091, 10.599], [0.908, 4.65, 6.732], [1.415, 4.402, 13.74], [5.363, 7.976, 13.601], [0.64, 10.018, 6.749], [0.274, 8.526, 6.258], [4.538, 0.976, 7.418], [1.151, 1.112, 10.268], [1.712, 7.989, 5.62], [5.536, 1.119, 11.91], [9.795, 5.128, 14.409], [2.189, 5.851, 22.888], [6.687, 1.712, 16.742], [10.162, 2.356, 22.682], [6.646, 0.506, 14.961], [2.19, 9.352, 22.891], [4.297, 4.343, 18.771], [10.156, 6.905, 19.166], [0.697, 1.437, 20.301], [7.238, 5.865, 20.438], [4.37, 2.502, 19.762], [3.656, 9.35, 24.289], [6.32, 0.608, 23.187], [7.435, 2.359, 22.889], [4.907, 5.857, 22.704], [6.32, 7.605, 23.187], [5.669, 10.364, 17.323], [4.95, 0.604, 24.661], [1.136, 3.954, 21.099], [7.766, 4.108, 24.705], [7.414, 9.154, 18.514], [3.786, 7.64, 20.741], [5.545, 5.885, 19.306], [7.432, 9.357, 22.892], [5.391, 8.677, 19.045], [3.655, 2.35, 24.289], [8.912, 2.356, 24.269], [10.204, 7.606, 24.636], [7.764, 0.608, 24.704], [10.161, 5.855, 22.682], [3.654, 5.851, 24.286], [4.907, 9.356, 22.706], [8.094, 9.086, 16.716], [9.801, 3.333, 20.654], [2.507, 7.6, 24.705], [8.106, 7.161, 18.997], [2.508, 4.101, 24.704], [4.951, 7.602, 24.662], [1.076, 0.601, 23.17], [3.298, 10.126, 18.787], [10.032, 8.938, 16.1], [1.075, 4.101, 23.167], [3.472, 4.645, 20.697], [2.507, 0.6, 24.71], [6.48, 2.162, 19.98], [8.912, 5.855, 24.269], [10.055, 1.784, 15.477], [0.375, 5.395, 18.171], [10.206, 4.102, 24.638], [6.381, 7.54, 21.09], [10.203, 0.605, 24.637], [4.951, 4.104, 24.663], [10.331, 0.495, 17.079], [4.908, 2.358, 22.706], [5.958, 0.426, 20.899], [2.245, 3.42, 18.49], [9.72, 0.8, 19.023], [9.134, 9.499, 19.501], [2.19, 2.349, 22.891], [4.302, 9.764, 20.732], [1.075, 7.602, 23.167], [8.911, 9.355, 24.269], [2.51, 2.452, 20.567], [7.434, 5.856, 22.89], [9.817, 2.607, 13.391], [9.129, 5.167, 20.256], [7.765, 7.605, 24.704], [6.32, 4.106, 23.188], [10.16, 9.355, 22.682], [2.802, 6.11, 18.874], [3.026, 0.612, 21.217], [6.072, 3.094, 18.164], [6.657, 3.96, 20.963], [3.513, 10.336, 16.032], [6.189, 2.576, 11.778], [4.36, 7.319, 14.682], [8.496, 1.874, 20.42], [5.878, 4.37, 14.406], [10.351, 4.162, 13.313], [5.128, 3.381, 10.69], [5.803, 3.163, 15.522], [1.281, 9.347, 14.882], [5.213, 7.341, 19.936], [5.776, 4.775, 10.367], [2.392, 0.097, 14.735], [4.272, 5.25, 16.842], [0.207, 8.051, 17.684], [1.089, 7.047, 20.716], [0.809, 4.918, 15.207], [7.64, 9.866, 14.28], [9.274, 10.487, 14.736], [8.385, 2.425, 16.182], [3.046, 0.481, 13.126], [6.85, 8.166, 14.192], [2.664, 1.624, 10.623], [10.109, 2.989, 18.618], [3.498, 6.499, 16.023], [2.694, 6.264, 20.488], [4.176, 9.53, 17.525], [9.289, 7.566, 14.836], [7.594, 0.867, 18.428], [1.906, 6.065, 15.694], [7.191, 5.573, 14.611], [7.148, 0.503, 11.423], [6.228, 3.631, 12.988]]}, "structure_after_r2SCAN": {"cell_angstrom": [10.5, 10.5, 30.0], "elements": "O Si Si Si O O O Si O O O O O O O Si O O Si Si O O Si O O Si O O Si O Si O Si O Si O O O Si O O O O O Si Si O O O Si O O O O Si O O Si O O O O O Si O Si O Si Si Si O O O O Hf O O O Hf Hf O Hf O Hf Hf O O Hf O O O O Hf O O O O Hf Hf O O O Hf O O Hf O O O O Hf O Hf Hf O O Hf Hf Hf O O O O O O O O O Hf O O Hf Hf Hf Hf O O O O Hf O O O O O O Be O O V Be O O O Be Be V O O O Be V O O O O O O V V V O O O O Be O", "tags": "000101011001010100111011011100010111100000010000100101010111101011000101121212111112222212121112122222221121222112121211212212111121221211222111111111111111111111111111111111111", "positions_angstrom": [[7.743, 0.365, 5.624], [9.655, 6.299, 8.243], [7.18, 1.645, 6.499], [8.577, 5.707, 11.075], [1.966, 5.513, 5.826], [2.752, 4.016, 9.751], [10.245, 7.582, 7.458], [2.511, 9.326, 10.347], [3.228, 3.232, 12.449], [6.762, 8.245, 5.43], [7.498, 1.3, 8.077], [3.907, 9.955, 10.851], [8.402, 5.485, 7.592], [7.75, 2.215, 11.453], [0.429, 5.288, 8.164], [4.344, 0.172, 12.238], [3.124, 0.401, 6.851], [3.268, 7.054, 7.588], [0.658, 4.107, 17.825], [2.881, 4.616, 13.174], [9.491, 4.367, 11.609], [9.973, 4.476, 5.873], [3.881, 6.809, 11.229], [5.115, 7.258, 12.167], [5.882, 6.712, 7.417], [8.617, 6.441, 14.074], [8.527, 6.6, 12.427], [7.215, 10.218, 10.165], [1.796, 0.036, 7.72], [5.55, 1.588, 6.3], [4.544, 6.226, 8.175], [2.701, 7.775, 10.74], [3.195, 3.532, 8.267], [9.319, 6.482, 9.831], [3.473, 3.081, 10.876], [3.449, 8.113, 17.036], [7.708, 10.358, 12.663], [1.057, 1.199, 8.615], [6.973, 10.341, 8.626], [4.412, 6.795, 5.29], [4.245, 4.676, 7.793], [9.366, 8.758, 5.438], [4.045, 2.17, 8.376], [3.042, 5.674, 11.958], [7.913, 9.271, 6.019], [8.308, 4.665, 6.195], [7.144, 5.593, 5.391], [2.264, 9.379, 8.766], [4.05, 4.946, 14.239], [2.872, 6.86, 6.011], [5.365, 10.351, 8.268], [4.704, 6.184, 9.855], [7.734, 9.245, 7.668], [1.213, 10.158, 10.89], [6.051, 6.814, 5.805], [10.366, 1.964, 10.873], [7.751, 3.126, 6.169], [9.254, 2.7, 11.802], [0.529, 3.848, 16.202], [4.913, 9.578, 13.244], [1.545, 1.688, 15.009], [1.903, 3.441, 7.255], [7.163, 5.18, 10.571], [0.908, 4.65, 6.732], [1.366, 4.54, 13.692], [5.364, 8.097, 13.58], [0.64, 10.018, 6.749], [0.274, 8.526, 6.258], [4.538, 0.976, 7.418], [1.132, 1.177, 10.27], [1.712, 7.989, 5.62], [5.524, 1.22, 11.881], [9.743, 5.274, 14.353], [2.013, 6.123, 22.814], [6.63, 1.909, 16.706], [9.986, 2.628, 22.607], [6.614, 0.691, 14.899], [2.014, 9.624, 22.817], [4.159, 4.564, 18.736], [10.006, 7.135, 19.114], [0.58, 1.664, 20.287], [7.083, 6.126, 20.383], [4.249, 2.742, 19.71], [3.48, 9.622, 24.214], [6.144, 0.879, 23.112], [7.259, 2.63, 22.815], [4.731, 6.128, 22.63], [6.144, 7.877, 23.113], [5.612, 10.567, 17.232], [4.774, 0.876, 24.587], [0.975, 4.221, 21.019], [7.59, 4.379, 24.631], [7.319, 9.359, 18.414], [3.63, 7.882, 20.645], [5.386, 6.12, 19.257], [7.256, 9.629, 22.817], [5.267, 8.882, 18.928], [3.479, 2.622, 24.214], [8.736, 2.627, 24.195], [10.029, 7.878, 24.562], [7.588, 0.88, 24.63], [9.985, 6.127, 22.607], [3.478, 6.122, 24.212], [4.731, 9.628, 22.631], [8.036, 9.295, 16.619], [9.648, 3.593, 20.582], [2.331, 7.872, 24.631], [7.951, 7.39, 18.913], [2.332, 4.372, 24.63], [4.775, 7.874, 24.588], [0.9, 0.873, 23.095], [3.224, 10.406, 18.692], [10.002, 9.119, 16.058], [0.9, 4.372, 23.092], [3.319, 4.863, 20.658], [2.331, 0.872, 24.635], [6.361, 2.402, 19.931], [8.736, 6.126, 24.195], [10.016, 1.975, 15.483], [0.234, 5.623, 18.116], [10.03, 4.374, 24.563], [6.213, 7.817, 20.999], [10.027, 0.877, 24.563], [4.775, 4.376, 24.588], [10.263, 0.686, 17.056], [4.732, 2.629, 22.631], [5.818, 0.668, 20.818], [2.127, 3.664, 18.454], [9.624, 1.002, 19.013], [9.045, 9.679, 19.423], [2.014, 2.621, 22.816], [4.171, 10.006, 20.667], [0.899, 7.874, 23.092], [8.735, 9.627, 24.195], [2.396, 2.703, 20.553], [7.258, 6.128, 22.816], [9.774, 2.732, 13.362], [8.975, 5.427, 20.181], [7.59, 7.877, 24.629], [6.144, 4.378, 23.113], [9.985, 9.627, 22.607], [2.663, 6.318, 18.821], [2.923, 0.859, 21.155], [5.975, 3.278, 18.104], [6.521, 4.212, 20.886], [3.489, 10.534, 15.95], [6.166, 2.676, 11.766], [4.38, 7.441, 14.678], [8.376, 2.101, 20.358], [5.835, 4.548, 14.349], [10.302, 4.289, 13.275], [5.094, 3.465, 10.674], [5.769, 3.382, 15.494], [1.249, 9.515, 14.848], [5.058, 7.579, 19.859], [5.757, 4.849, 10.373], [2.348, 0.278, 14.692], [4.158, 5.457, 16.805], [0.146, 8.256, 17.648], [0.944, 7.292, 20.636], [0.749, 5.101, 15.15], [7.626, 10.039, 14.27], [9.252, 10.674, 14.701], [8.323, 2.618, 16.13], [3.028, 0.615, 13.082], [6.852, 8.32, 14.142], [2.63, 1.722, 10.619], [10.004, 3.202, 18.566], [3.406, 6.712, 15.989], [2.543, 6.486, 20.435], [4.119, 9.734, 17.486], [9.27, 7.72, 14.801], [7.522, 1.059, 18.37], [1.825, 6.271, 15.598], [7.144, 5.747, 14.554], [7.126, 0.602, 11.4], [6.182, 3.764, 12.946]]}, "run_times": ["melt and quench of 2 cells with the learned potential PET-MAD, 64 runs (177 atoms): 2,160 to 5,797 s each on 4 vCPUs (AMD EPYC, Intel Xeon).", "r²SCAN relaxation, 128 runs (177 atoms): 133 to 955 s each on 16 vCPUs (AMD EPYC, Intel Xeon).", "HSE06 single point, 4 runs (177 atoms): 702 to 1,275 s each on 16 vCPUs (AMD EPYC, Intel Xeon)."]}